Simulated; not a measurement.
{"formula": "FeSiP3O11", "space_group": "R-3c", "property": "surface energy and band edges", "of": {"face": "(1 0 -1 4)", "terminations": ["0.5 O (out of FeO2), with PO at 0.38 Å beneath it as cut", "FeO1.5 (out of FeO2), with 2 O at 0.62 Å beneath it as cut"]}, "method": {"name": "r²SCAN+U (U = 2.5 eV on Fe) on a slab", "program": "dft"}, "notes": ["The cut shares one plane's atoms unevenly between the two sides, and a face that ends in a whole plane can have very different values.", "The cut breaks 5.9 Fe–O (1.99 to 2.03 Å), 2.2 P–O (1.58 to 1.60 Å) and 0.7 Si–O (1.62 Å) bonds per nm², for the two new faces together.", "The slab's two sides differ, so its energy and stress are their means, and any pair of numbers is in the order of the terminations.", "With a U, the d or f electrons at a face may have several states, and no other was sought.", "The slab is bare and stoichiometric. A learned potential (PET-OMat) chose its cut and starting positions, from which r²SCAN+U relaxed it, with its middle held.", "The remaining notes are on the crystal's structure and ground state.", "In our tests on oxides, the gap in r²SCAN with a U missed measured ones by 0.5 eV on average, and was about as often too wide as too narrow.", "r²SCAN+U can choose the wrong magnetic order, or give one to a crystal that really has none."], "values": {"mean_surface_energy_J_per_m2": null, "ionisation_energy_eV": null, "electron_affinity_eV": null}, "structure": {"cell": {"a": 8.326, "c": 39.23}, "sites": [["Fe", "12c", 0, 0, 0.158], ["Si", "12c", 0, 0, 0.0402], ["P", "36f", 0.0005, 0.2945, 0.2133], ["O", "6b", 0, 0, 0], ["O", "18e", 0.2101, 0, 0.25], ["O", "36f", 0.0434, 0.2016, 0.5534], ["O", "36f", 0.0771, 0.2199, 0.8719], ["O", "36f", 0.0898, 0.2256, 0.1887]], "relaxed_in": "r²SCAN+U (U = 2.5 eV on Fe)", "starting_structure": "a measured one from the Crystallography Open Database", "slab": {"atoms": 128, "thickness_A": 11.6, "surface_cell": {"a": 8.33, "b": 16.23, "gamma": 90.0}}}, "ground_state": {"method": "r²SCAN+U", "program": "dft", "energy_above_hull_meV_per_atom": 0, "magnetic_order": "antiferromagnetic"}, "notes_on_the_results": {"notes": ["The slab, or the cell that it's set against, may not have kept the crystal's state of spins and orbitals, since the slab has under a quarter of that cell's gap. More than 3.5 Å below the face, neighbouring atoms move 0.5 Å against each other as the slab relaxes, so it may no longer be a piece of this crystal. So its figures are unreliable, and none is given as a value."], "on_the_method": {"known_error": "None applies, since it gives no value."}}, "run_times": {"this_property": ["The learned potential PET-OMat, first guess at the structure, which DFT may not use (64 atoms): 11 s on 4 vCPUs (AMD EPYC).", "The learned potential PET-OMat, screening and relaxations of candidate slabs, 8 runs: from 9 s (at most 96 atoms) to 26 min (at most 200 atoms, 11 faces) on 16 vCPUs (AMD EPYC), summing to 59 min.", "r²SCAN+U single point, 17 runs (spin-polarised): from 25 s (64 atoms, 24 k-points) to 23 min (192 atoms, 16 k-points, cell with vacuum) on 16 vCPUs (AMD EPYC), summing to 1.9 h.", "r²SCAN+U single point, 2 runs (192 atoms, 28 k-points, spin-polarised, cell with vacuum): 25 to 27 min each on 32 vCPUs (AMD EPYC).", "r²SCAN+U relaxation in a fixed cell, 4 runs (spin-polarised, cell with vacuum): from 4.8 min (128 atoms, 4 k-points, 9 steps) to 38 min (192 atoms, 4 k-points, 17 steps) on 16 vCPUs (AMD EPYC), summing to 64 min.", "r²SCAN+U relaxation in a fixed cell (192 atoms, 9 k-points, spin-polarised, cell with vacuum, 3 steps): 7.3 min on 32 vCPUs (AMD EPYC).", "r²SCAN+U single point with band energies, 2 runs (spin-polarised): 20 s (64 atoms, 16 k-points, bands at 1 k-point) and 14 min (192 atoms, 12 k-points, bands at 14 k-points, cell with vacuum) on 16 vCPUs (AMD EPYC).", "HSE06 single point, 2 runs (spin-polarised): 2.1 min (64 atoms, 16 k-points) and 13 min (128 atoms, 4 k-points, cell with vacuum) on 16 vCPUs (AMD EPYC).", "Together these used 103 vCPU-hours.", "These runs were for 5 cuts of its faces together."]}}